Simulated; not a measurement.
{"material": "amorphous SiO₂/largely crystalline HfO₂ with an oxide layer of 50% C and 50% Ca", "family": "dipole layers between amorphous silica and largely crystalline hafnia", "design": {"dopant": "C", "codopant": "Ca", "share": 50}, "added_cations_1e14_per_cm2": {"C": 3.63, "Ca": 3.63}, "method": "Learned potentials made this structure. NEP89 quenched the two films, and PET-MAD relaxed them, and then, with every mass set to 25 u, melted the middle of the stack at 5000 K, held it at 3200 K for 4.5 ps, cooled it to 1400 K in 9 ps and then to 100 K, and relaxed it. r²SCAN at 500 eV (PAW, Γ point, dipole correction) then relaxed it for up to 12 steps, towards 0.12 eV/Å. Atoms tagged 0 stayed where the potentials put them, and those tagged 2 moved as one body. The undoped stacks' and crystalline oxides' values were calculated beforehand in the DFT code, with the same PAW files. A threshold shift is the vacuum step of a blank, which is the same stack with a layer of HfO₂, less this stack's. In trials with C alone, no chain of bonds joined the silica to the hafnia in 12 of 16 cells. The shift of such a cell is that of two separate faces with the oxide between them, and not of a bonded gate stack. About half of the carbon was free CO₂.", "check_against_measurements": "This method missed its check: for six elements, differences between mean shifts were 0.32 V off, where 0.25 was allowed and predicting no change gives 0.44. That supports a large change's direction, and not its size. The other quantities are unchecked. No measured shift was compared for C. No measured shift was compared for Ca.", "limits": "There is no silicon channel, gate metal or fixed charge, and the layer was put at the interface by hand. The potentials have no explicit long-range electrostatics. PET-MAD's energies favour large dipoles more than r²SCAN's do, so it probably exaggerates differences between layers. The slab's free faces can set its gap. The melt's height is fixed by an assumed volume for each oxide, which the added thickness mostly repeats.", "note": "This is one small glass. Its step scatters from glass to glass by 0.6 to 1.2 V, depending on the layer, so only the mean of many is a prediction. A state's shares are as the DFT code divides it among the atoms, and another division would give other shares.", "zero_of_the_shifts": "The blank only adds HfO₂ to HfO₂, which should shift nothing, yet its vacuum step lies 0.26 ± 0.05 V from that of the stack with no layer, for an unknown cause. So the zero of these shifts is unsure by about that much, and those from the blank were mostly more negative than the measured ones.", "threshold_shift_of_all_cells_V": {"mean": -0.777, "standard_error": 0.092, "cells": 124, "mean_from_the_stack_with_no_layer": -0.517}, "r2SCAN": {"vacuum_step_hafnia_less_silica_eV": -1.753, "slab_gap_eV": 4.029, "highest_filled_state_shares": {"Si": 0.04, "O": 0.96, "Hf": 0.0, "C": 0.0, "Ca": 0.0}, "lowest_empty_state_shares": {"Si": 0.0, "O": 0.39, "Hf": 0.61, "C": 0.0, "Ca": 0.0}, "threshold_shift_V": -0.088, "largest_force_left_eV_per_angstrom": 0.821, "dopants": {"C": {"effective_coordination_number": 2.65, "oxygen_bond_angstrom": 1.249, "share_of_its_oxygens_on_Si": 0.18, "share_of_its_oxygens_on_Hf": 0.36}, "Ca": {"effective_coordination_number": 5.7, "oxygen_bond_angstrom": 2.362, "share_of_its_oxygens_on_Si": 0.19, "share_of_its_oxygens_on_Hf": 0.76}}, "Si_O_Si_bridges": 46, "oxygens_on_one_Si": 5, "O_O_bonds": 0}, "structure_from_the_learned_potentials": {"cell_angstrom": [10.5, 10.5, 30.0], "elements": "Si O O O O Si Si O O O Si O Si O O Si Si O Si Si O O O O O O O Si O O Si O O O O O O O Si O Si Si O O Si O Si O O O O Si O O O O Si O O O Si O O Si O O Si O O Si Si Si O O O O Hf O O Hf Hf O O O O O Hf O O O O O Hf O O O Hf O O O O O O Hf O O Hf Hf Hf O O O O O Hf O O Hf Hf Hf O O Hf O O Hf O O O O Hf Hf O O Hf O Hf O Hf Hf O Hf Hf O O O O O O C O C C C O O Ca O O Ca Ca O Ca O", "tags": "11111010010010001101010101001101001111001001101010010010000111100101101111211121121112111212112221221111212212122111111222222121212211222212222211111111111111111111", "positions_angstrom": [[9.03, 1.003, 12.791], [6.702, 9.971, 16.004], [2.982, 8.91, 10.186], [9.777, 10.098, 12.564], [1.163, 3.694, 14.8], [1.683, 9.349, 6.149], [9.149, 6.962, 9.805], [3.358, 4.165, 8.745], [4.925, 0.256, 5.907], [8.81, 8.322, 10.682], [9.61, 0.079, 6.334], [5.833, 0.377, 8.374], [3.232, 1.235, 13.216], [0.012, 7.313, 9.026], [5.95, 8.423, 5.578], [5.747, 9.278, 8.644], [8.065, 2.482, 10.239], [2.025, 2.328, 12.71], [7.364, 8.308, 6.422], [5.082, 1.75, 11.066], [2.105, 6.207, 7.993], [0.364, 4.383, 12.46], [8.967, 1.576, 6.156], [7.935, 0.694, 13.94], [4.511, 8.769, 7.698], [5.539, 8.412, 9.972], [7.072, 8.589, 8.005], [4.584, 9.181, 6.104], [8.474, 1.347, 11.322], [2.532, 10.491, 12.296], [1.116, 0.447, 8.454], [4.449, 2.169, 12.497], [8.209, 4.13, 6.846], [3.106, 8.949, 5.426], [2.905, 1.44, 14.877], [1.303, 4.92, 10.104], [6.431, 2.612, 10.57], [5.496, 0.159, 11.36], [8.014, 2.541, 7.078], [8.266, 6.064, 8.746], [7.403, 9.804, 14.594], [0.682, 6.831, 7.621], [0.907, 7.991, 6.543], [0.886, 8.457, 11.616], [5.236, 9.643, 12.651], [1.533, 2.036, 8.439], [9.815, 8.632, 11.935], [8.243, 2.182, 8.65], [9.267, 3.597, 10.461], [2.145, 10.183, 7.461], [6.48, 2.259, 6.67], [1.88, 9.662, 11.096], [10.131, 0.107, 7.891], [10.202, 5.732, 6.965], [6.837, 5.605, 13.538], [7.892, 6.78, 6.252], [8.597, 5.654, 7.196], [3.987, 2.076, 7.479], [8.492, 9.428, 6.014], [9.408, 7.62, 13.204], [10.422, 4.661, 10.943], [3.66, 6.405, 10.235], [9.988, 2.128, 13.43], [5.31, 1.259, 7.111], [0.48, 10.253, 5.455], [3.837, 1.909, 9.99], [3.064, 2.584, 8.678], [1.073, 0.055, 10.016], [4.467, 8.243, 12.216], [2.675, 5.5, 9.312], [4.156, 7.912, 10.652], [0.797, 3.101, 13.315], [8.784, 3.021, 18.936], [0.398, 2.632, 20.2], [1.909, 9.308, 22.76], [7.171, 2.842, 20.746], [9.255, 2.018, 17.205], [0.289, 0.999, 16.52], [8.908, 9.308, 22.758], [3.777, 9.426, 19.252], [1.883, 1.3, 20.481], [3.659, 8.982, 24.573], [3.752, 0.147, 20.949], [8.545, 8.324, 19.293], [0.049, 0.225, 20.914], [1.905, 1.336, 22.558], [9.054, 6.895, 20.422], [0.363, 7.855, 20.394], [3.633, 5.351, 20.869], [5.408, 4.057, 22.759], [5.528, 2.811, 16.14], [8.909, 4.06, 22.762], [1.92, 6.671, 20.413], [5.29, 5.466, 18.9], [3.658, 1.29, 24.513], [0.157, 6.542, 24.523], [3.66, 10.421, 23.042], [0.145, 3.604, 17.195], [7.159, 6.54, 24.518], [1.91, 4.06, 22.757], [5.499, 2.996, 18.959], [7.155, 0.278, 20.814], [5.145, 0.37, 18.717], [5.444, 1.539, 20.386], [0.161, 3.73, 24.572], [7.078, 4.137, 17.104], [5.408, 7.836, 24.149], [0.157, 10.423, 23.043], [5.224, 6.749, 20.444], [7.157, 3.731, 24.574], [8.876, 0.568, 18.562], [0.158, 8.984, 24.572], [8.906, 1.337, 22.562], [2.069, 0.118, 18.926], [0.045, 4.271, 19.17], [0.196, 5.373, 20.934], [3.647, 8.998, 17.046], [7.082, 4.289, 19.226], [8.8, 1.49, 20.448], [8.908, 7.837, 24.149], [8.91, 6.588, 22.564], [3.66, 6.54, 24.521], [5.408, 2.585, 24.148], [5.406, 1.336, 22.562], [0.158, 1.29, 24.515], [1.716, 2.326, 16.197], [7.156, 8.982, 24.573], [5.507, 8.262, 19.25], [5.406, 6.584, 22.565], [8.73, 8.819, 14.99], [8.908, 2.585, 24.148], [1.907, 7.838, 24.152], [3.465, 2.626, 20.409], [7.118, 5.76, 20.807], [0.159, 5.175, 23.049], [5.409, 9.307, 22.756], [3.659, 5.174, 23.047], [7.159, 1.289, 24.519], [3.751, 4.062, 19.052], [7.159, 5.172, 23.047], [1.907, 6.588, 22.568], [1.908, 2.585, 24.144], [7.16, 10.423, 23.045], [3.658, 3.731, 24.572], [8.957, 5.522, 18.94], [3.482, 7.923, 20.686], [2.534, 7.18, 16.301], [4.471, 0.013, 13.783], [6.451, 5.928, 11.274], [9.421, 7.831, 14.498], [1.852, 5.236, 18.857], [6.69, 3.104, 16.429], [2.827, 8.006, 17.178], [6.641, 5.768, 12.408], [2.292, 7.944, 18.403], [10.059, 7.097, 15.25], [0.054, 9.464, 18.878], [9.557, 6.015, 11.036], [2.901, 3.038, 17.556], [4.746, 0.576, 16.088], [0.951, 5.587, 16.059], [7.674, 2.281, 16.053], [7.048, 9.579, 18.334], [6.599, 9.084, 13.378]]}, "structure_after_r2SCAN": {"cell_angstrom": [10.5, 10.5, 30.0], "elements": "Si O O O O Si Si O O O Si O Si O O Si Si O Si Si O O O O O O O Si O O Si O O O O O O O Si O Si Si O O Si O Si O O O O Si O O O O Si O O O Si O O Si O O Si O O Si Si Si O O O O Hf O O Hf Hf O O O O O Hf O O O O O Hf O O O Hf O O O O O O Hf O O Hf Hf Hf O O O O O Hf O O Hf Hf Hf O O Hf O O Hf O O O O Hf Hf O O Hf O Hf O Hf Hf O Hf Hf O O O O O O C O C C C O O Ca O O Ca Ca O Ca O", "tags": "11111010010010001101010101001101001111001001101010010010000111100101101111211121121112111212112221221111212212122111111222222121212211222212222211111111111111111111", "positions_angstrom": [[8.976, 0.957, 12.698], [6.596, 10.188, 15.87], [2.941, 8.853, 10.16], [9.726, 10.049, 12.559], [1.055, 3.494, 14.714], [1.683, 9.349, 6.149], [9.148, 6.952, 9.802], [3.358, 4.165, 8.745], [4.925, 0.256, 5.907], [8.767, 8.286, 10.69], [9.61, 0.079, 6.334], [5.833, 0.377, 8.374], [3.116, 1.18, 13.16], [0.012, 7.313, 9.026], [5.95, 8.423, 5.578], [5.747, 9.278, 8.644], [8.032, 2.46, 10.233], [1.947, 2.249, 12.57], [7.364, 8.308, 6.422], [5.043, 1.759, 11.077], [2.105, 6.207, 7.993], [0.409, 4.398, 12.425], [8.967, 1.576, 6.156], [7.933, 0.714, 13.921], [4.511, 8.769, 7.698], [5.523, 8.406, 9.97], [7.072, 8.589, 8.005], [4.584, 9.181, 6.104], [8.402, 1.232, 11.224], [2.477, 10.402, 12.28], [1.116, 0.447, 8.454], [4.371, 2.152, 12.501], [8.209, 4.13, 6.846], [3.106, 8.949, 5.426], [2.685, 1.36, 14.818], [1.279, 4.91, 10.06], [6.403, 2.618, 10.595], [5.453, 0.166, 11.342], [8.014, 2.541, 7.078], [8.266, 6.064, 8.746], [7.363, 9.816, 14.542], [0.682, 6.831, 7.621], [0.907, 7.991, 6.543], [0.835, 8.402, 11.6], [5.18, 9.653, 12.631], [1.533, 2.036, 8.439], [9.77, 8.574, 11.95], [8.243, 2.182, 8.65], [9.244, 3.554, 10.506], [2.145, 10.183, 7.461], [6.48, 2.259, 6.67], [1.831, 9.595, 11.069], [10.131, 0.107, 7.891], [10.202, 5.732, 6.965], [7.102, 5.677, 13.774], [7.892, 6.78, 6.252], [8.597, 5.654, 7.196], [3.987, 2.076, 7.479], [8.492, 9.428, 6.014], [9.36, 7.591, 13.225], [10.413, 4.64, 10.922], [3.665, 6.381, 10.248], [9.882, 2.156, 13.23], [5.31, 1.259, 7.111], [0.48, 10.253, 5.455], [3.819, 1.909, 9.99], [3.064, 2.584, 8.678], [1.054, 0.025, 10.005], [4.425, 8.252, 12.204], [2.675, 5.5, 9.312], [4.14, 7.897, 10.644], [0.746, 3.037, 13.203], [8.245, 3.416, 18.4], [-0.161, 3.121, 19.833], [1.383, 9.777, 22.255], [6.656, 3.313, 20.254], [8.716, 2.303, 16.679], [-0.345, 1.079, 16.1], [8.381, 9.777, 22.254], [3.277, 9.898, 18.717], [1.354, 1.792, 19.972], [3.133, 9.451, 24.068], [3.154, 0.597, 20.412], [8.097, 8.71, 18.786], [-0.395, 0.666, 20.383], [1.378, 1.805, 22.054], [8.57, 7.305, 19.931], [-0.134, 8.315, 19.866], [3.11, 5.822, 20.374], [4.882, 4.526, 22.254], [4.985, 3.618, 15.502], [8.383, 4.529, 22.257], [1.379, 7.113, 19.884], [4.794, 5.95, 18.414], [3.132, 1.758, 24.008], [-0.369, 7.01, 24.019], [3.134, 10.89, 22.537], [-0.227, 3.636, 16.881], [6.632, 7.009, 24.013], [1.383, 4.529, 22.252], [5.01, 3.456, 18.436], [6.638, 0.743, 20.326], [4.656, 0.855, 18.228], [4.931, 2.029, 19.888], [-0.365, 4.199, 24.067], [6.642, 4.681, 16.611], [4.882, 8.305, 23.644], [-0.369, 10.892, 22.538], [4.695, 7.212, 19.961], [6.631, 4.2, 24.069], [8.42, 0.981, 18.156], [-0.369, 9.453, 24.067], [8.38, 1.806, 22.057], [1.634, 0.896, 18.163], [-0.507, 4.657, 18.653], [-0.319, 5.821, 20.421], [3.272, 9.386, 16.585], [6.594, 4.759, 18.728], [8.311, 1.972, 19.957], [8.381, 8.306, 23.645], [8.383, 7.057, 22.06], [3.133, 7.009, 24.016], [4.881, 3.054, 23.643], [4.88, 1.804, 22.058], [-0.368, 1.759, 24.01], [1.418, 2.106, 16.181], [6.63, 9.45, 24.068], [4.987, 8.782, 18.863], [4.88, 7.052, 22.06], [8.614, 8.764, 15.004], [8.382, 3.054, 23.643], [1.381, 8.306, 23.648], [2.972, 3.096, 19.944], [6.603, 6.225, 20.321], [-0.368, 5.644, 22.545], [4.883, 9.776, 22.252], [3.133, 5.643, 22.543], [6.633, 1.758, 24.015], [3.274, 4.53, 18.591], [6.633, 5.641, 22.542], [1.381, 7.057, 22.063], [1.382, 3.054, 23.64], [6.633, 10.892, 22.541], [3.132, 4.2, 24.068], [8.436, 5.913, 18.467], [2.924, 8.384, 20.129], [2.347, 7.432, 15.921], [4.408, 0.042, 13.74], [6.432, 5.908, 11.56], [9.326, 7.767, 14.529], [1.311, 5.658, 18.324], [6.119, 3.706, 15.958], [2.459, 8.39, 16.695], [6.764, 5.797, 12.668], [1.727, 8.479, 17.841], [9.921, 7.004, 15.282], [-0.431, 9.874, 18.236], [9.544, 5.988, 11.022], [2.463, 3.574, 17.087], [4.858, 1.18, 15.736], [1.168, 5.481, 15.81], [6.897, 2.627, 15.814], [6.602, 10.04, 18.104], [6.562, 9.108, 13.327]]}, "run_times": ["melt and quench of 2 cells with the learned potential PET-MAD, 64 runs (164 atoms): 2,156 to 4,932 s each on 4 vCPUs (AMD EPYC, Intel Xeon).", "r²SCAN relaxation, 125 runs (164 atoms): 141 to 1,114 s each on 16 vCPUs (AMD EPYC, Intel Xeon).", "HSE06 single point, 4 runs (164 atoms): 451 to 696 s each on 16 vCPUs (AMD EPYC)."]}